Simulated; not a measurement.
{"formula": "C12H32Er2O22", "space_group": "P-1", "property": "band gap", "method": {"name": "HSE06, without phonons or spin–orbit coupling", "program": "our DFT code", "known_error": "In our tests on 19 crystals other than halides to which it gave over 6 eV, HSE06 missed the measured gap, mostly an edge of absorption, by 0.65 eV on average, and was usually too narrow."}, "notes": ["Real 4f levels can lie within the gap, and absorb light below it.", "Coordinates of k are in the reciprocal axes of the conventional cell.", "The remaining notes are on the crystal's structure and ground state.", "Er is calculated as trivalent, with its 4f electrons held in the core, so their moment and levels are left out. Its PAW file is pslibrary's, regenerated with an added f projector that was set by agreement with VASP."], "structure": {"cell": {"a": 6.387, "b": 9.5, "c": 10.3, "alpha": 78.86, "beta": 89.77, "gamma": 69.86}, "sites": [["Er", "2i", 0.1178, 0.3739, 0.1795], ["H", "2i", -0.0248, 0.1638, 0.3734], ["H", "2i", 0.1274, 0.2179, 0.4603], ["H", "2i", 0.0931, 0.8539, 0.1535], ["H", "2i", 0.102, 0.2993, 0.6418], ["H", "2i", 0.2038, 0.0105, 0.626], ["H", "2i", 0.2351, 0.9825, 0.9563], ["H", "2i", 0.2821, 0.5113, 0.5701], ["H", "2i", 0.3548, 0.1841, 0.6358], ["H", "2i", 0.3203, 0.685, 0.1644], ["H", "2i", 0.345, 0.4559, 0.8924], ["H", "2i", 0.3058, 0.9131, 0.4277], ["H", "2i", 0.3411, 0.9869, 0.2855], ["H", "2i", 0.3551, 0.5728, 0.7638], ["H", "2i", 0.3624, 0.839, 0.6476], ["H", "2i", 0.3174, 0.6582, 0.4514], ["H", "2i", 0.4413, 0.9062, 0.0874], ["C", "2i", 0.0857, 0.7323, 0.0018], ["C", "2i", 0.2119, 0.7843, 0.0938], ["C", "2i", 0.2924, 0.4744, 0.3764], ["C", "2i", 0.3439, 0.8753, 0.0178], ["C", "2i", 0.3746, 0.5335, 0.4834], ["C", "2i", 0.4949, 0.2124, 0.0695], ["O", "2i", 0.0389, 0.8004, 0.8832], ["O", "2i", 0.0239, 0.6174, 0.0444], ["O", "2i", 0.084, 0.2173, 0.3679], ["O", "2i", 0.0865, 0.5278, 0.3392], ["O", "2i", 0.194, 0.2027, 0.6177], ["O", "2i", 0.2281, 0.9134, 0.5982], ["O", "2i", 0.265, 0.5142, 0.8058], ["O", "2i", 0.3644, 0.8887, 0.3437], ["O", "2i", 0.4242, 0.3584, 0.0434], ["O", "2i", 0.4227, 0.3722, 0.3204], ["O", "2i", 0.4202, 0.144, 0.1657]], "relaxed_in": "r²SCAN+rVV10", "starting_structure": "a measured one from the Crystallography Open Database"}, "values": {"band_gap_eV": 6.98, "gap_type": "indirect", "valence_top_at": "zone-boundary point k = (0.5, 0.5, 0)", "conduction_bottom_at": "zone-boundary point k = (0, 0.5, 0.5)", "least_direct_gap_eV": 7.06, "least_direct_gap_at": "zone-boundary point k = (0, 0.5, 0.5)"}, "ground_state": {"method": "r²SCAN+rVV10", "program": "our DFT code", "energy_above_hull_meV_per_atom": 56, "band_gap_eV": 5.66, "magnetic_order_without_4f_moments": "none"}, "notes_on_the_results": {"notes": ["The remaining notes are on the crystal's structure and ground state.", "Its volume ends 8% smaller than in the measured structure from which it began. The calculation leaves out thermal and zero-point expansion."]}, "run_times": {"this_property": ["Our DFT code, HSE06 single point with band energies (68 atoms, 12 k-points, bands at 6 k-points): 10 min on 16 vCPUs (AMD EPYC)."]}}